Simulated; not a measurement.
{"formula": "BiMg2SbO6", "space_group": "R3", "property": "electric field gradients and quadrupole couplings", "method": {"name": "r²SCAN", "program": "dft", "known_error": "In our tests on 74 crystals, 83 quadrupole couplings of various elements lay typically 10% from the measured ones, and within 25% four times in five, though small ones can be far off."}, "notes": ["The gradients are for atoms at rest. Vzz is the tensor's principal value of largest size. A coupling is the size of eQVzz/h, for the isotope's tabulated quadrupole moment Q (Stone, IAEA, INDC(NDS)-0833, 2021, and for Bi arXiv:2503.19488). A site's number counts its element's sites in the structure's order. The gradients are calculated with harder PAW data than usual, which can change the gradients at elements other than Bi by about a tenth.", "Spin–orbit coupling is left out, which can move the gradients at and beside Bi and Sb. In our tests it moved some heavy elements' by next to nothing, and Bi's in Bi₂Se₃ by over half.", "The remaining notes are on the crystal's structure and ground state.", "With spin–orbit coupling a gap in r²SCAN is usually too narrow, so it needn't be nearer the real one than the gap without."], "values": {"sites": {"Bi": {"Vzz_1e21_V_per_m2": 15.5, "asymmetry": 0.0, "Vzz_axis": "along c", "isotope": "209Bi", "quadrupole_coupling_size_MHz": 158, "highest_NQR_line_MHz": 26.4}, "Mg1": {"Vzz_1e21_V_per_m2": 0.94, "asymmetry": 0.0, "isotope": "25Mg", "quadrupole_coupling_size_MHz": 4.53, "highest_NQR_line_MHz": 1.36}, "Mg2": {"Vzz_1e21_V_per_m2": 0.26, "asymmetry": 0.0, "isotope": "25Mg", "quadrupole_coupling_size_MHz": 1.26, "highest_NQR_line_MHz": 0.379}, "Sb": {"Vzz_1e21_V_per_m2": 1.89, "asymmetry": 0.0, "isotope": "121Sb", "quadrupole_coupling_size_MHz": 24.8, "highest_NQR_line_MHz": 7.43}, "O1": {"Vzz_1e21_V_per_m2": 9.37, "asymmetry": 0.28, "isotope": "17O", "quadrupole_coupling_size_MHz": 5.8, "highest_NQR_line_MHz": 1.71}, "O2": {"Vzz_1e21_V_per_m2": 6.26, "asymmetry": 0.24, "isotope": "17O", "quadrupole_coupling_size_MHz": 3.88, "highest_NQR_line_MHz": 1.15}}}, "structure": {"cell": {"a": 5.369, "c": 14.557}, "sites": [["Bi", "3a", 0, 0, 0], ["Mg", "3a", 0, 0, 0.2142], ["Mg", "3a", 0, 0, 0.7261], ["Sb", "3a", 0, 0, 0.5196], ["O", "9b", 0.0004, 0.344, 0.7901], ["O", "9b", 0.0754, 0.7097, 0.2788]], "relaxed_in": "r²SCAN", "starting_structure": "a calculated one from the Alexandria database"}, "ground_state": {"method": "r²SCAN", "program": "dft", "energy_above_hull_meV_per_atom": 48, "magnetic_order": "none"}, "notes_on_the_results": {"notes": ["By Löwdin's projections, Bi's p orbital along the axis of Vzz holds 0.53 electrons, and the two across it 0.54 each on average. These counts move charge from anions to cations, so they compare only between sites with like neighbours, and to about 0.03 electron. In our tests an imbalance of under 0.2 electron followed the gradient poorly.", "The remaining notes are on the crystal's structure and ground state.", "Without spin–orbit coupling, a wide gap in r²SCAN of an oxide of Bi is typically within about 10% of the measured edge of absorption."]}, "run_times": {"this_property": ["r²SCAN single point with electric field gradients (10 atoms, 7×7×7 k-mesh, 800 eV cutoff): 35 s on 4 vCPUs (AMD EPYC).", "r²SCAN single point (10 atoms, 7×7×7 k-mesh): 18 s on 4 vCPUs (AMD EPYC).", "Together these used 3.5 vCPU-minutes."]}}